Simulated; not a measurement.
{"formula": "V8CrAl2", "space_group": "C2/m", "property": "Bader charges", "method": {"name": "r²SCAN, with Bader's analysis of the density", "program": "our DFT code", "known_error": "In our tests on over 100 crystals, our DFT code's and VASP's mean charges of an element differed by 0.01 e in the median, and by about 0.3 e at most, in perchlorates, where our DFT code's match a calculation with all the electrons."}, "notes": ["Sites are numbered by element in the order of the structure's list, and are given only where an element's atoms differ by 0.05 e or more.", "A Bader charge is not an oxidation state: in a salt it's usually smaller, and in an alloy it also counts how the atoms share the space.", "Our own script averages the atoms' charges, and gives any maximum of the density on a bond between two like atoms of a non-metal or metalloid to those atoms.", "Electrons between the atoms, as in an electride, count as an atom's unless the density has a maximum there.", "The remaining notes are on the crystal's structure and ground state.", "r²SCAN puts the magnetic metals Cr, Fe and Co too low in energy beside many of their compounds, so one that has been made can seem unstable, most of all where that element is among its competing phases.", "r²SCAN can give a metal moments that are too large, or that the real one lacks, and can choose the wrong order."], "structure": {"cell": {"a": 12.859, "b": 4.823, "c": 4.911, "beta": 99}, "sites": [["V", "4i", 0.0956, 0, 0.5434], ["V", "4i", 0.4989, 0, 0.7339], ["V", "8j", 0.1599, 0.2506, 0.0613], ["Cr", "2a", 0, 0, 0], ["Al", "4i", 0.3062, 0, 0.4307]], "relaxed_in": "r²SCAN", "starting_structure": "a calculated one from the Alexandria database"}, "values": {"mean_charges_e": {"V": 0.15, "Cr": -0.72, "Al": -0.22}, "charges_of_unlike_sites_e": {"V1": 0.42, "V2": 0.33, "V3": -0.08}, "mean_basin_volumes_Å3": {"V": 13.2, "Cr": 14.4, "Al": 15.2}}, "ground_state": {"method": "r²SCAN", "program": "our DFT code", "energy_above_hull_meV_per_atom": 149, "magnetic_order": "antiferromagnetic"}, "run_times": {"this_property": ["Our DFT code, r²SCAN single point with Bader charges (22 atoms, 288 k-points, spin-polarised): 10 min on 32 vCPUs (AMD EPYC)."]}}